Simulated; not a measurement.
{"series": "Knocking atoms off bare Al(100), then modified (added Cl: 16 in the cell, or 12.6 per nm²), along the normal", "what_changes": "the kicked atoms", "about": "These values are gathered from the members' own records, and the series may have further members that aren't given here. A pair of members is compared in the methods that have both. The methods disagree on it if two put it in opposite orders, each by more than any stated margin, and it's otherwise too close to tell if one is within that margin. Signs are counted likewise. A percentage is null where the mean size is within the margin. Agreement between methods doesn't show that they're right.", "quantities": [{"quantity": "the least kick that takes it off, in eV", "methods_and_checks": ["Molecular dynamics in r²SCAN in VASP, on few k-points, with each threshold found to within 3%. Where surfaces are compared, each has one site, chosen for its few bonds to the host, and beside a foreign atom if any is. It needn't be the easiest site. A group's atoms all get the same velocity, and the threshold for a recoil of just one of them could be quite different. A sample was searched again in other functionals. Three thresholds in r²SCAN were checked against electron-beam damage. A threshold's largest part is the energy to free an atom, which was checked by 24 elements' cohesive energies, without zero-point or spin–orbit terms. In r²SCAN those are a mean of 0.36 eV (6%) off, and the differences between elements 0.51 eV (25%), of which 94% have the right sign. The three thresholds meet the marks that were set beforehand, but those differences miss theirs, of 20%, so a comparison between elemental solids is rough."], "members": [{"member": "AlCl from atom 48, with 5 bonds to Al", "r²SCAN": 5.77}, {"member": "AlCl₂ from atom 54, with 2 bonds to Cl", "note": "AlCl₃ leaves.", "r²SCAN": 3.24}, {"member": "Cl from atom 82, with 1 bond to Al", "r²SCAN": 6.67}]}, {"quantity": "the frozen removal energy, in eV", "methods_and_checks": ["In VASP, on few k-points. The energy to take the kicked atoms far away with every atom frozen, theirs and the slab's, as single points on the r²SCAN structure. The slab and the free atoms are each neutral, and each the lowest that a few starting spins led to. The other methods start from r²SCAN's electronic states, and only rVV10 has long-range dispersion. Nothing relaxes, so it's more than a desorption energy. It can't be measured."], "members": [{"member": "AlCl from atom 48, with 5 bonds to Al", "r²SCAN": 3.79, "r²SCAN+rVV10": 4.09, "PBEsol": 3.66, "RPBE": 2.66}, {"member": "AlCl₂ from atom 54, with 2 bonds to Cl", "r²SCAN": 2.96, "r²SCAN+rVV10": 3.33, "PBEsol": 2.92, "RPBE": 2.0}, {"member": "Cl from atom 82, with 1 bond to Al", "r²SCAN": 4.95, "r²SCAN+rVV10": 5.04, "PBEsol": 5.06, "RPBE": 4.57}], "agreement": {"margin": 0.1, "all methods": {"on_each_member's_sign": {"agree": 3, "disagree": 0}, "on_each_pair's_order": {"agree": 3, "disagree": 0}}, "r²SCAN+rVV10 against r²SCAN": {"on_each_member's_sign": {"agree": 3, "disagree": 0}, "on_each_pair's_order": {"agree": 3, "disagree": 0}, "mean_difference": 0.253, "mean_absolute_difference_as_percent_of_the_mean_size": 6.5, "mean_absolute_difference_in_changes_between_members_as_percent_of_their_mean_size": 14.1}, "PBEsol against r²SCAN": {"on_each_member's_sign": {"agree": 3, "disagree": 0}, "on_each_pair's_order": {"agree": 3, "disagree": 0}, "mean_difference": -0.02, "mean_absolute_difference_as_percent_of_the_mean_size": 2.4, "mean_absolute_difference_in_changes_between_members_as_percent_of_their_mean_size": 12.1}, "RPBE against r²SCAN": {"on_each_member's_sign": {"agree": 3, "disagree": 0}, "on_each_pair's_order": {"agree": 3, "disagree": 0}, "mean_difference": -0.823, "mean_absolute_difference_as_percent_of_the_mean_size": 21.1, "mean_absolute_difference_in_changes_between_members_as_percent_of_their_mean_size": 37.7}}}]}